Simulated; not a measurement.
{"material": "amorphous B₀.₅Si₀.₅N₁.₁₇ on SiGe", "family": "amorphous insulators on silicon, germanium and other cubic channels", "design": {"channel": "SiGe", "host": "Si", "guest": "B", "share": 0.5, "nitrogen": 1}, "what": "one periodic stack of amorphous B₀.₅Si₀.₅N₁.₁₇ and SiGe(001), with two interfaces", "formula": "B40Ge44N104Si84", "method": "A stack is periodic, with two abrupt interfaces on SiGe(001), and has no native oxide, interlayer, hydrogen or fixed charge. The insulator has just enough extra anions to take the electrons of the faces' cut bonds. The channel is an unstrained, ordered cell of eight atoms, and not a random alloy. The insulator was melted and quenched between the faces by the learned potential PET-MAD, with every mass set to 25 u, under restraints that keep the channel whole, its back bonds free of anions, the anions apart and the film unpolarised. Then r²SCAN relaxed it for up to about eight steps at one k-point, with the channel's inner planes held, and lined up the two sides by the potentials at their atoms. The insulator's edges are medians over 5 cells of the glass alone, which PET-MAD quenched and r²SCAN relaxed. They are from PBE0 with 1/ε∞ of exact exchange, in one snapshot of PET-MAD's zero-point and 300 K vibrations. The channel's edges are HSE06's at r²SCAN's lattice, with the valence edge raised as spin–orbit coupling raises r²SCAN's. The code is our DFT code, but for the channel's lattice and spin–orbit shift and the glass's ε∞, which are VASP's.", "check_against_measurements": {"summary": "This method failed its check, against internal photoemission from one group on 12 channels and photoemission from seven groups on silicon. Between channels, a change in the insulator's conduction edge over the channel's valence edge was 0.68 eV off (root mean square), where 0.5 was allowed and predicting no change gives 0.70. A change of insulator was 0.69 eV off for electrons, against 0.64, and 0.87 for holes, against 0.92. Without silica, both were about twice as far off as predicting no change. Against internal photoemission, the conduction edges of insulators other than silica lay 0.5 eV too low on silicon, on average, and 0.5 eV too high on germanium. Barriers for holes were 0.7 eV too high on average, and Al₂O₃'s and HfO₂'s on silicon 0.9 to 2.3 eV too high. Nine of the alloy channels weren't compared, SiGe among them. The channel's gap, which the barrier for electrons subtracts, is unchecked, as are the density, the permittivity and the bonds.", "properties": {}}, "caveats": ["The potential feels no long-range field, and it sets where the ions near the interface end up, and so the interface's dipole. Melting eight pairs again in r²SCAN moved their mean barriers by up to 0.7 eV, and the standard errors leave that out.", "A stack has a gap if r²SCAN gives it over 0.3 eV at its one k-point. The others are averaged in, and the mean is unsound if they are the majority.", "By our own rule, a cell is partly crystallised if its cations' strongest Bragg peak is over half a perfect crystal's. Glassy ones have 0.15 to 0.4 of it, and some lie between.", "The hybrid's gaps of these glasses can miss those of real films by about 2 eV either way. Silica's is 9.9 eV against a measured 8.9 (Afanas'ev and Stesmans, 2000)."], "this_stack": {"electron_barrier_ev": null, "hole_barrier_ev": null, "r2scan_gap_at_one_k_point_ev": 0.037}, "mean_of_all_stacks": {"electron_barrier_ev": null, "hole_barrier_ev": null, "percent_with_a_gap": 0.0}, "partly_crystallised": false, "strongest_bragg_peak_of_the_cations": 0.156, "mean_atom_of_the_channel_faces": {"bonds_to_insulator_anions": 1.688, "bonds_to_insulator_cations": 0.25, "bonds_along_the_face": 0.125, "share_with_under_four_bonds": 0.125}, "largest_force_left_ev_angstrom": 0.11, "quench_ps": 13.8, "structure_from_learned_potential": {"lattice_angstrom": [[11.106, 0.0, 0.0], [0.0, 11.106, 0.0], [0.0, 0.0, 33.414]], "sites_fractional": [["Si", 0.0169, 0.0165, 0.4084], ["Ge", 0.2181, 0.2343, 0.4044], ["Si", 0.987, 0.4711, 0.4266], ["Ge", 0.3055, 0.8189, 0.4137], ["Si", 0.4803, 0.0019, 0.4129], ["Ge", 0.7664, 0.284, 0.4147], ["Si", 0.5613, 0.5389, 0.4164], ["Ge", 0.7556, 0.7634, 0.4137], ["Si", 0.1039, 0.3841, 0.3711], ["Ge", 0.3805, 0.1332, 0.3696], ["Si", 0.1241, 0.8663, 0.3745], ["Ge", 0.3871, 0.6309, 0.3805], ["Si", 0.6355, 0.3943, 0.3713], ["Ge", 0.8745, 0.1324, 0.3721], ["Si", 0.6197, 0.8838, 0.3739], ["Ge", 0.8901, 0.6226, 0.3798], ["Si", 0.9995, 0.2513, 0.3299], ["Ge", 0.2455, 0.9998, 0.3319], ["Si", 0.0051, 0.7434, 0.3338], ["Ge", 0.2497, 0.5072, 0.3354], ["Si", 0.5114, 0.2597, 0.3324], ["Ge", 0.7459, 0.0042, 0.3323], ["Si", 0.5042, 0.7503, 0.3334], ["Ge", 0.7621, 0.5123, 0.3316], ["Si", 0.1223, 0.125, 0.2908], ["Ge", 0.3778, 0.375, 0.2908], ["Si", 0.1223, 0.625, 0.2908], ["Ge", 0.3778, 0.875, 0.2908], ["Si", 0.6223, 0.125, 0.2908], ["Ge", 0.8778, 0.375, 0.2908], ["Si", 0.6223, 0.625, 0.2908], ["Ge", 0.8778, 0.875, 0.2908], ["Si", 0.0027, 0.0, 0.2493], ["Ge", 0.2472, 0.25, 0.2493], ["Si", 0.0027, 0.5, 0.2493], ["Ge", 0.2472, 0.75, 0.2493], ["Si", 0.5027, 0.0, 0.2493], ["Ge", 0.7472, 0.25, 0.2493], ["Si", 0.5027, 0.5, 0.2493], ["Ge", 0.7472, 0.75, 0.2493], ["Si", 0.1223, 0.375, 0.2077], ["Ge", 0.3778, 0.125, 0.2077], ["Si", 0.1223, 0.875, 0.2077], ["Ge", 0.3778, 0.625, 0.2077], ["Si", 0.6223, 0.375, 0.2077], ["Ge", 0.8778, 0.125, 0.2077], ["Si", 0.6223, 0.875, 0.2077], ["Ge", 0.8778, 0.625, 0.2077], ["Si", 0.0027, 0.25, 0.1662], ["Ge", 0.2472, 0.0, 0.1662], ["Si", 0.0027, 0.75, 0.1662], ["Ge", 0.2472, 0.5, 0.1662], ["Si", 0.5027, 0.25, 0.1662], ["Ge", 0.7472, 0.0, 0.1662], ["Si", 0.5027, 0.75, 0.1662], ["Ge", 0.7472, 0.5, 0.1662], ["Si", 0.1223, 0.125, 0.1246], ["Ge", 0.3778, 0.375, 0.1246], ["Si", 0.1223, 0.625, 0.1246], ["Ge", 0.3778, 0.875, 0.1246], ["Si", 0.6223, 0.125, 0.1246], ["Ge", 0.8778, 0.375, 0.1246], ["Si", 0.6223, 0.625, 0.1246], ["Ge", 0.8778, 0.875, 0.1246], ["Si", 0.0006, 0.0014, 0.0818], ["Ge", 0.2527, 0.2519, 0.0817], ["Si", 0.0022, 0.4987, 0.0844], ["Ge", 0.2554, 0.7449, 0.0814], ["Si", 0.505, 0.9989, 0.0809], ["Ge", 0.7581, 0.2405, 0.0816], ["Si", 0.4976, 0.4981, 0.0824], ["Ge", 0.7447, 0.7562, 0.0828], ["Si", 0.1196, 0.3759, 0.042], ["Ge", 0.388, 0.1304, 0.0383], ["Si", 0.121, 0.8705, 0.043], ["Ge", 0.3775, 0.6169, 0.0349], ["Si", 0.6238, 0.3681, 0.0454], ["Ge", 0.8845, 0.1175, 0.0338], ["Si", 0.6238, 0.8743, 0.0371], ["Ge", 0.8867, 0.6357, 0.0453], ["Si", 0.0313, 0.2419, 0.9952], ["Ge", 0.2254, 0.0214, 0.0046], ["Si", 0.0366, 0.7196, 0.0011], ["Ge", 0.1789, 0.5419, 0.9993], ["Si", 0.5465, 0.2272, 0.9975], ["Ge", 0.7501, 0.9862, 0.9874], ["Si", 0.53, 0.7264, 0.9943], ["Ge", 0.7354, 0.5225, 0.0109], ["N", 0.2215, 0.7817, 0.7589], ["N", 0.7947, 0.4713, 0.9625], ["N", 0.2391, 0.1589, 0.7263], ["Si", 0.8587, 0.9676, 0.4801], ["B", 0.5969, 0.7023, 0.4775], ["N", 0.9696, 0.0485, 0.4578], ["N", 0.7786, 0.0684, 0.8391], ["Si", 0.0765, 0.1088, 0.6217], ["Si", 0.9555, 0.8913, 0.8286], ["Si", 0.4363, 0.5152, 0.4902], ["Si", 0.2248, 0.8695, 0.7999], ["B", 0.7977, 0.6355, 0.8607], ["B", 0.0583, 0.6968, 0.5898], ["B", 0.2041, 0.0452, 0.7382], ["N", 0.6273, 0.2251, 0.7295], ["N", 0.9475, 0.2525, 0.5233], ["B", 0.5851, 0.1696, 0.7673], ["N", 0.8453, 0.1141, 0.6547], ["Si", 0.3368, 0.8689, 0.9338], ["N", 0.1137, 0.6281, 0.5561], ["Si", 0.2538, 0.6328, 0.5863], ["Si", 0.5111, 0.9212, 0.7941], ["B", 0.872, 0.6782, 0.5551], ["Si", 0.105, 0.1296, 0.4667], ["Si", 0.8624, 0.3165, 0.8808], ["B", 0.5494, 0.5242, 0.7074], ["B", 0.335, 0.0384, 0.605], ["N", 0.6015, 0.2313, 0.8049], ["B", 0.9824, 0.5433, 0.8682], ["N", 0.6864, 0.666, 0.8409], ["N", 0.9406, 0.7524, 0.5839], ["Si", 0.4736, 0.4389, 0.5797], ["N", 0.4615, 0.6769, 0.8726], ["Si", 0.5779, 0.9624, 0.5977], ["N", 0.5439, 0.0544, 0.6884], ["N", 0.5468, 0.8269, 0.6225], ["N", 0.5448, 0.5839, 0.5871], ["B", 0.8232, 0.7542, 0.4899], ["N", 0.6436, 0.1209, 0.9748], ["N", 0.9648, 0.9897, 0.6083], ["Si", 0.3897, 0.6568, 0.9201], ["B", 0.8492, 0.0197, 0.6248], ["Si", 0.7186, 0.5786, 0.9348], ["Si", 0.5089, 0.4407, 0.9314], ["Si", 0.2115, 0.9785, 0.5297], ["B", 0.5625, 0.3136, 0.6259], ["N", 0.3421, 0.9088, 0.5047], ["N", 0.9607, 0.8363, 0.8775], ["B", 0.7259, 0.9524, 0.8317], ["B", 0.7175, 0.3309, 0.5662], ["B", 0.9234, 0.195, 0.676], ["N", 0.5496, 0.9513, 0.5456], ["Si", 0.4612, 0.8247, 0.8582], ["N", 0.2606, 0.9895, 0.951], ["Si", 0.5732, 0.5706, 0.8566], ["N", 0.6275, 0.2378, 0.6524], ["N", 0.1876, 0.0075, 0.7808], ["Si", 0.0767, 0.7281, 0.5193], ["N", 0.7706, 0.6159, 0.5659], ["N", 0.5816, 0.6465, 0.7199], ["N", 0.6726, 0.4719, 0.7143], ["B", 0.1142, 0.0764, 0.8086], ["N", 0.3565, 0.7252, 0.5611], ["B", 0.3861, 0.3917, 0.6643], ["N", 0.4828, 0.4132, 0.5261], ["B", 0.2351, 0.968, 0.6657], ["Si", 0.9568, 0.898, 0.5661], ["B", 0.85, 0.3589, 0.9525], ["N", 0.6445, 0.6323, 0.9782], ["N", 0.445, 0.3666, 0.6276], ["Si", 0.1219, 0.6588, 0.9238], ["N", 0.8079, 0.2563, 0.5859], ["Si", 0.6534, 0.2076, 0.9321], ["B", 0.0896, 0.2183, 0.5382], ["N", 0.455, 0.0313, 0.6196], ["N", 0.1526, 0.084, 0.4188], ["N", 0.9691, 0.4352, 0.8927], ["N", 0.5384, 0.0422, 0.7637], ["N", 0.162, 0.2715, 0.4556], ["N", 0.1564, 0.1679, 0.8348], ["Si", 0.8878, 0.5402, 0.7837], ["B", 0.6287, 0.3585, 0.8228], ["B", 0.1949, 0.5866, 0.4722], ["Si", 0.1697, 0.6482, 0.7431], ["N", 0.9158, 0.6951, 0.5126], ["Si", 0.1664, 0.2522, 0.6978], ["N", 0.8028, 0.861, 0.8132], ["B", 0.6631, 0.5984, 0.5778], ["N", 0.4414, 0.7687, 0.9557], ["Si", 0.4861, 0.0504, 0.8764], ["N", 0.0965, 0.8149, 0.8247], ["B", 0.2567, 0.1426, 0.8638], ["N", 0.9799, 0.3392, 0.9595], ["B", 0.0528, 0.7572, 0.8608], ["Si", 0.6035, 0.3668, 0.4954], ["N", 0.7107, 0.0145, 0.4795], ["N", 0.1502, 0.7122, 0.6174], ["N", 0.5049, 0.866, 0.7113], ["Si", 0.6799, 0.9155, 0.519], ["N", 0.1716, 0.1468, 0.9002], ["N", 0.9522, 0.199, 0.8649], ["N", 0.8405, 0.9339, 0.5316], ["N", 0.0455, 0.1993, 0.5804], ["N", 0.376, 0.1281, 0.858], ["Si", 0.7373, 0.1718, 0.6245], ["B", 0.231, 0.4077, 0.5568], ["N", 0.385, 0.5148, 0.936], ["N", 0.1684, 0.7161, 0.697], ["B", 0.1914, 0.8284, 0.7199], ["N", 0.3552, 0.6436, 0.6324], ["N", 0.1247, 0.516, 0.9449], ["B", 0.5503, 0.7665, 0.7334], ["N", 0.4384, 0.4651, 0.6977], ["N", 0.7434, 0.3228, 0.8484], ["N", 0.5864, 0.7965, 0.7745], ["Si", 0.3489, 0.7544, 0.5108], ["N", 0.3207, 0.8728, 0.6574], ["Si", 0.8871, 0.7982, 0.9228], ["N", 0.8084, 0.6661, 0.9048], ["N", 0.5313, 0.1009, 0.4451], ["B", 0.3173, 0.4534, 0.7119], ["N", 0.0845, 0.5144, 0.4639], ["Si", 0.7384, 0.3395, 0.7277], ["N", 0.8053, 0.9029, 0.9461], ["N", 0.89, 0.5717, 0.8365], ["N", 0.9873, 0.0358, 0.8153], ["Si", 0.6791, 0.183, 0.846], ["N", 0.071, 0.6348, 0.8761], ["B", 0.532, 0.9897, 0.7242], ["N", 0.4677, 0.6709, 0.4887], ["N", 0.1641, 0.3397, 0.5319], ["N", 0.4314, 0.9189, 0.8968], ["N", 0.7202, 0.0224, 0.6069], ["N", 0.6074, 0.3478, 0.5868], ["Si", 0.1217, 0.4458, 0.7565], ["N", 0.377, 0.8667, 0.8162], ["N", 0.2212, 0.0509, 0.6308], ["N", 0.6404, 0.659, 0.4382], ["N", 0.3072, 0.482, 0.5745], ["B", 0.4175, 0.9626, 0.5375], ["N", 0.6862, 0.7671, 0.5011], ["N", 0.5573, 0.4588, 0.824], ["N", 0.1457, 0.111, 0.5147], ["N", 0.2051, 0.7095, 0.4858], ["N", 0.2657, 0.3689, 0.6823], ["N", 0.2896, 0.4977, 0.4767], ["Si", 0.4617, 0.7095, 0.6033], ["N", 0.537, 0.4485, 0.457], ["N", 0.1313, 0.1382, 0.977], ["Si", 0.1752, 0.3945, 0.4835], ["B", 0.082, 0.1807, 0.8701], ["N", 0.2543, 0.7388, 0.9187], ["N", 0.0675, 0.3307, 0.7327], ["N", 0.7316, 0.3733, 0.5244], ["N", 0.8676, 0.2779, 0.7042], ["N", 0.3254, 0.0191, 0.5626], ["N", 0.6047, 0.1411, 0.8894], ["B", 0.9052, 0.1056, 0.8391], ["N", 0.6988, 0.2412, 0.4666], ["Si", 0.838, 0.3079, 0.4935], ["N", 0.2512, 0.5119, 0.7443], ["B", 0.6424, 0.1141, 0.4642], ["N", 0.7909, 0.2744, 0.9257], ["B", 0.925, 0.2349, 0.5665], ["N", 0.0129, 0.7414, 0.9507], ["B", 0.0335, 0.4307, 0.9329], ["B", 0.1847, 0.0958, 0.9393], ["Si", 0.2513, 0.7343, 0.6543], ["N", 0.5863, 0.9381, 0.8401], ["B", 0.9378, 0.3347, 0.7344], ["N", 0.1841, 0.9516, 0.7066], ["B", 0.6916, 0.5886, 0.7343], ["N", 0.8582, 0.398, 0.762], ["N", 0.0506, 0.1923, 0.6658], ["Si", 0.7128, 0.7393, 0.797], ["N", 0.8557, 0.8269, 0.4542], ["N", 0.5401, 0.306, 0.9514], ["B", 0.5943, 0.1717, 0.6902], ["N", 0.0409, 0.5688, 0.7672], ["N", 0.8793, 0.3733, 0.4467], ["N", 0.0891, 0.8806, 0.5354], ["N", 0.7765, 0.6336, 0.764], ["Si", 0.4716, 0.9216, 0.6611], ["N", 0.618, 0.5079, 0.9034]]}, "structure_after_r2scan": {"lattice_angstrom": [[11.106, 0.0, 0.0], [0.0, 11.106, 0.0], [0.0, 0.0, 33.414]], "sites_fractional": [["Si", 0.0138, 0.0098, 0.4097], ["Ge", 0.2119, 0.2275, 0.4064], ["Si", 0.9804, 0.4659, 0.4278], ["Ge", 0.3062, 0.8195, 0.4137], ["Si", 0.4759, 0.9973, 0.4151], ["Ge", 0.7622, 0.2791, 0.415], ["Si", 0.556, 0.5344, 0.4173], ["Ge", 0.7494, 0.7579, 0.4154], ["Si", 0.103, 0.3804, 0.3721], ["Ge", 0.3786, 0.1321, 0.3712], ["Si", 0.122, 0.8626, 0.375], ["Ge", 0.3843, 0.629, 0.3815], ["Si", 0.6327, 0.3916, 0.3719], ["Ge", 0.8728, 0.1285, 0.3733], ["Si", 0.6181, 0.8823, 0.3747], ["Ge", 0.8861, 0.6198, 0.3803], ["Si", 0.9975, 0.2493, 0.3308], ["Ge", 0.2445, 0.9986, 0.3326], ["Si", 0.0029, 0.7413, 0.3337], ["Ge", 0.2484, 0.505, 0.3359], ["Si", 0.5089, 0.257, 0.3328], ["Ge", 0.7444, 0.0014, 0.3326], ["Si", 0.5029, 0.749, 0.3338], ["Ge", 0.7597, 0.5088, 0.3318], ["Si", 0.1223, 0.125, 0.2908], ["Ge", 0.3778, 0.375, 0.2908], ["Si", 0.1223, 0.625, 0.2908], ["Ge", 0.3778, 0.875, 0.2908], ["Si", 0.6223, 0.125, 0.2908], ["Ge", 0.8778, 0.375, 0.2908], ["Si", 0.6223, 0.625, 0.2908], ["Ge", 0.8778, 0.875, 0.2908], ["Si", 0.0027, 0.0, 0.2493], ["Ge", 0.2472, 0.25, 0.2493], ["Si", 0.0027, 0.5, 0.2493], ["Ge", 0.2472, 0.75, 0.2493], ["Si", 0.5027, 0.0, 0.2493], ["Ge", 0.7472, 0.25, 0.2493], ["Si", 0.5027, 0.5, 0.2493], ["Ge", 0.7472, 0.75, 0.2493], ["Si", 0.1223, 0.375, 0.2077], ["Ge", 0.3778, 0.125, 0.2077], ["Si", 0.1223, 0.875, 0.2077], ["Ge", 0.3778, 0.625, 0.2077], ["Si", 0.6223, 0.375, 0.2077], ["Ge", 0.8778, 0.125, 0.2077], ["Si", 0.6223, 0.875, 0.2077], ["Ge", 0.8778, 0.625, 0.2077], ["Si", 0.0027, 0.25, 0.1662], ["Ge", 0.2472, 0.0, 0.1662], ["Si", 0.0027, 0.75, 0.1662], ["Ge", 0.2472, 0.5, 0.1662], ["Si", 0.5027, 0.25, 0.1662], ["Ge", 0.7472, 0.0, 0.1662], ["Si", 0.5027, 0.75, 0.1662], ["Ge", 0.7472, 0.5, 0.1662], ["Si", 0.1223, 0.125, 0.1246], ["Ge", 0.3778, 0.375, 0.1246], ["Si", 0.1223, 0.625, 0.1246], ["Ge", 0.3778, 0.875, 0.1246], ["Si", 0.6223, 0.125, 0.1246], ["Ge", 0.8778, 0.375, 0.1246], ["Si", 0.6223, 0.625, 0.1246], ["Ge", 0.8778, 0.875, 0.1246], ["Si", 0.9997, 0.0005, 0.0821], ["Ge", 0.2532, 0.2509, 0.0825], ["Si", 0.0024, 0.4973, 0.0849], ["Ge", 0.2544, 0.7453, 0.0822], ["Si", 0.5043, 0.9985, 0.0816], ["Ge", 0.7565, 0.2406, 0.0824], ["Si", 0.4969, 0.4978, 0.083], ["Ge", 0.7454, 0.7546, 0.0835], ["Si", 0.1185, 0.3718, 0.0431], ["Ge", 0.3849, 0.1277, 0.0391], ["Si", 0.1191, 0.8688, 0.0434], ["Ge", 0.3738, 0.6155, 0.036], ["Si", 0.6207, 0.3662, 0.0463], ["Ge", 0.8815, 0.1176, 0.0346], ["Si", 0.6208, 0.8708, 0.0387], ["Ge", 0.8852, 0.6325, 0.0456], ["Si", 0.029, 0.2392, 0.9965], ["Ge", 0.2234, 0.0192, 0.0057], ["Si", 0.0331, 0.7181, 0.0024], ["Ge", 0.1757, 0.5389, 0.0008], ["Si", 0.5424, 0.2239, 0.9994], ["Ge", 0.7448, 0.9833, 0.9898], ["Si", 0.5265, 0.7234, 0.9959], ["Ge", 0.7327, 0.5188, 0.0126], ["N", 0.2136, 0.7709, 0.761], ["N", 0.7864, 0.4649, 0.964], ["N", 0.2304, 0.1452, 0.7265], ["Si", 0.8524, 0.9609, 0.4816], ["B", 0.5896, 0.6948, 0.4791], ["N", 0.9651, 0.0391, 0.4591], ["N", 0.7724, 0.0613, 0.8409], ["Si", 0.0666, 0.0994, 0.6226], ["Si", 0.9481, 0.886, 0.8301], ["Si", 0.4288, 0.507, 0.491], ["Si", 0.2172, 0.861, 0.8012], ["B", 0.7906, 0.6295, 0.8624], ["B", 0.0479, 0.6866, 0.5911], ["B", 0.1927, 0.0322, 0.7392], ["N", 0.6207, 0.2165, 0.7308], ["N", 0.94, 0.2437, 0.524], ["B", 0.577, 0.1627, 0.7684], ["N", 0.8365, 0.1064, 0.6561], ["Si", 0.3308, 0.8646, 0.935], ["N", 0.1045, 0.6191, 0.5572], ["Si", 0.244, 0.623, 0.587], ["Si", 0.5042, 0.9155, 0.7954], ["B", 0.8641, 0.6674, 0.5561], ["Si", 0.0987, 0.1222, 0.4682], ["Si", 0.8568, 0.3103, 0.8828], ["B", 0.5416, 0.516, 0.7096], ["B", 0.3247, 0.0282, 0.6065], ["N", 0.5958, 0.2247, 0.8063], ["B", 0.9757, 0.5374, 0.8698], ["N", 0.6784, 0.6606, 0.8432], ["N", 0.9311, 0.7427, 0.585], ["Si", 0.467, 0.4293, 0.5805], ["N", 0.4532, 0.6693, 0.8744], ["Si", 0.5709, 0.9519, 0.599], ["N", 0.54, 0.0442, 0.6898], ["N", 0.5384, 0.817, 0.624], ["N", 0.5374, 0.5747, 0.5879], ["B", 0.8149, 0.7453, 0.4915], ["N", 0.6393, 0.1176, 0.9773], ["N", 0.9575, 0.9801, 0.61], ["Si", 0.3837, 0.6516, 0.9222], ["B", 0.8415, 0.0112, 0.6263], ["Si", 0.711, 0.5724, 0.9364], ["Si", 0.501, 0.4343, 0.9332], ["Si", 0.203, 0.9698, 0.5309], ["B", 0.5544, 0.3049, 0.6269], ["N", 0.3346, 0.9009, 0.506], ["N", 0.9525, 0.8314, 0.8793], ["B", 0.7198, 0.9458, 0.8329], ["B", 0.709, 0.3207, 0.5669], ["B", 0.915, 0.1869, 0.6772], ["N", 0.5413, 0.9439, 0.5471], ["Si", 0.4539, 0.8168, 0.8592], ["N", 0.2569, 0.987, 0.9522], ["Si", 0.5652, 0.5644, 0.8583], ["N", 0.6207, 0.23, 0.6537], ["N", 0.1777, 0.999, 0.7817], ["Si", 0.0686, 0.7192, 0.5202], ["N", 0.7661, 0.6002, 0.5677], ["N", 0.5708, 0.6377, 0.7232], ["N", 0.6647, 0.4643, 0.7166], ["B", 0.1062, 0.0707, 0.8096], ["N", 0.3475, 0.7171, 0.5626], ["B", 0.3791, 0.383, 0.6657], ["N", 0.4751, 0.4043, 0.5266], ["B", 0.2244, 0.9579, 0.6669], ["Si", 0.9488, 0.8886, 0.5675], ["B", 0.8422, 0.3534, 0.9541], ["N", 0.6407, 0.6289, 0.9804], ["N", 0.437, 0.3579, 0.6287], ["Si", 0.1155, 0.6536, 0.9252], ["N", 0.7996, 0.2462, 0.5867], ["Si", 0.6468, 0.2024, 0.9336], ["B", 0.0806, 0.2109, 0.539], ["N", 0.4451, 0.0187, 0.6218], ["N", 0.1501, 0.0764, 0.4207], ["N", 0.9626, 0.4303, 0.8949], ["N", 0.5277, 0.0368, 0.7652], ["N", 0.1494, 0.266, 0.4566], ["N", 0.1499, 0.163, 0.8352], ["Si", 0.8803, 0.5314, 0.7855], ["B", 0.6237, 0.3509, 0.8244], ["B", 0.1879, 0.58, 0.4733], ["Si", 0.1645, 0.6362, 0.7451], ["N", 0.9073, 0.6857, 0.5137], ["Si", 0.1564, 0.2443, 0.6984], ["N", 0.7962, 0.8536, 0.8149], ["B", 0.6568, 0.5862, 0.5786], ["N", 0.4355, 0.7655, 0.9578], ["Si", 0.4806, 0.0433, 0.8773], ["N", 0.0899, 0.8111, 0.8272], ["B", 0.25, 0.1394, 0.8643], ["N", 0.9721, 0.3369, 0.9621], ["B", 0.0444, 0.7514, 0.8625], ["Si", 0.596, 0.3599, 0.4959], ["N", 0.7046, 0.0096, 0.4814], ["N", 0.1403, 0.7009, 0.619], ["N", 0.4929, 0.8577, 0.7138], ["Si", 0.6724, 0.9087, 0.5204], ["N", 0.1657, 0.1448, 0.9012], ["N", 0.9459, 0.1929, 0.8666], ["N", 0.833, 0.9259, 0.5331], ["N", 0.0369, 0.1905, 0.5815], ["N", 0.3697, 0.1225, 0.8604], ["Si", 0.7291, 0.1636, 0.6254], ["B", 0.2224, 0.3997, 0.558], ["N", 0.3801, 0.5118, 0.9402], ["N", 0.1633, 0.7027, 0.6989], ["B", 0.1854, 0.8153, 0.7215], ["N", 0.3482, 0.6357, 0.6337], ["N", 0.1189, 0.5116, 0.9469], ["B", 0.541, 0.7581, 0.7358], ["N", 0.4313, 0.4555, 0.6993], ["N", 0.7364, 0.3161, 0.8506], ["N", 0.5809, 0.7918, 0.7763], ["Si", 0.3408, 0.746, 0.5121], ["N", 0.3113, 0.8629, 0.6605], ["Si", 0.8802, 0.7916, 0.9242], ["N", 0.8, 0.6611, 0.9067], ["N", 0.5201, 0.0937, 0.4495], ["B", 0.3109, 0.4426, 0.7138], ["N", 0.077, 0.5087, 0.4651], ["Si", 0.7315, 0.3317, 0.7287], ["N", 0.7989, 0.8952, 0.9493], ["N", 0.8821, 0.5644, 0.8387], ["N", 0.9805, 0.0301, 0.8169], ["Si", 0.6731, 0.1754, 0.8477], ["N", 0.0634, 0.6297, 0.8778], ["B", 0.5221, 0.9824, 0.7258], ["N", 0.4603, 0.6633, 0.4899], ["N", 0.1555, 0.3325, 0.533], ["N", 0.4254, 0.9117, 0.8978], ["N", 0.7115, 0.012, 0.609], ["N", 0.5994, 0.3382, 0.5877], ["Si", 0.1145, 0.4346, 0.7583], ["N", 0.3699, 0.8599, 0.8175], ["N", 0.2122, 0.0404, 0.6326], ["N", 0.6344, 0.6539, 0.4394], ["N", 0.2994, 0.473, 0.5758], ["B", 0.4094, 0.9551, 0.5387], ["N", 0.6785, 0.759, 0.5029], ["N", 0.5526, 0.4523, 0.8254], ["N", 0.1399, 0.1033, 0.5159], ["N", 0.1976, 0.7021, 0.4873], ["N", 0.2589, 0.3575, 0.6844], ["N", 0.2817, 0.4904, 0.4781], ["Si", 0.4546, 0.6988, 0.6039], ["N", 0.5307, 0.443, 0.4576], ["N", 0.1301, 0.1366, 0.9784], ["Si", 0.1663, 0.3879, 0.4848], ["B", 0.0754, 0.1758, 0.8708], ["N", 0.2482, 0.7335, 0.9213], ["N", 0.0613, 0.3166, 0.7356], ["N", 0.7234, 0.3622, 0.5251], ["N", 0.8608, 0.2695, 0.7058], ["N", 0.3163, 0.0089, 0.5644], ["N", 0.5984, 0.134, 0.8914], ["B", 0.8986, 0.1001, 0.8405], ["N", 0.6928, 0.2337, 0.4662], ["Si", 0.8311, 0.3001, 0.4942], ["N", 0.2448, 0.5001, 0.7465], ["B", 0.636, 0.107, 0.4657], ["N", 0.7848, 0.2681, 0.9278], ["B", 0.9163, 0.2257, 0.5674], ["N", 0.0069, 0.7372, 0.9521], ["B", 0.0268, 0.4266, 0.9348], ["B", 0.1807, 0.0936, 0.9401], ["Si", 0.2414, 0.721, 0.6555], ["N", 0.5791, 0.9324, 0.8417], ["B", 0.9309, 0.3245, 0.7363], ["N", 0.1737, 0.9391, 0.708], ["B", 0.6825, 0.5801, 0.7369], ["N", 0.8514, 0.389, 0.7638], ["N", 0.0424, 0.1827, 0.6671], ["Si", 0.7064, 0.7322, 0.7986], ["N", 0.8473, 0.8196, 0.456], ["N", 0.5339, 0.3008, 0.9534], ["B", 0.5892, 0.163, 0.6912], ["N", 0.035, 0.5584, 0.7695], ["N", 0.873, 0.3677, 0.4475], ["N", 0.0815, 0.8714, 0.5371], ["N", 0.769, 0.6252, 0.7661], ["Si", 0.4655, 0.9115, 0.663], ["N", 0.609, 0.5025, 0.9053]]}, "definitions": "The barrier for holes is the channel's valence edge less the insulator's, and that for electrons is the insulator's conduction edge less the channel's. By our own rule, the glass's valence edge passes over one filled level for every 20 anions, which in oxides usually puts it 0.2 to 0.7 eV under the highest, and with nitrogen can put it further. Its conduction edge passes over up to as many empty levels that are spread over fewer than ten atoms.", "notes_on_the_results": {"why_null": "Most of this design's stacks have no gap, so charge can cross their interfaces and pin the line-up. The mean barriers are left null, as are those of each stack with no gap."}, "run_times": ["r²SCAN and HSE06 on the channel's crystal in our DFT code (8 atoms): 40 s on 16 vCPUs (AMD EPYC).", "melt, quench and vibrations of the glass with PET-MAD, 6 runs (143 atoms): 3,336 to 3,526 s each on 4 vCPUs (AMD EPYC).", "r²SCAN relaxation of the glass in our DFT code, 5 runs (143 atoms): 139 to 373 s each on 16 vCPUs (AMD EPYC, Intel Xeon).", "levels of the glass in our DFT code, once with HSE06 and twice with dielectric-dependent PBE0, 5 runs (143 atoms): 157 to 304 s each on 16 vCPUs (AMD EPYC).", "r²SCAN relaxation of the glass in our DFT code, with no result: 268 s on 16 vCPUs (AMD EPYC).", "melt and quench of the insulator on the channel with PET-MAD, 10 runs (272 atoms): 706 to 1,615 s each on 16 vCPUs (AMD EPYC, Intel Xeon).", "r²SCAN relaxation of the stack in our DFT code, 10 runs (272 atoms): 162 to 262 s each on 16 vCPUs (AMD EPYC, Intel Xeon)."]}